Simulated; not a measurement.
{"formula": "NbGaAl2", "space_group": "I-4m2", "property": "optical response and colour of a metal", "method": {"name": "r²SCAN", "program": "dft", "known_error": "In our tests on 21 metals, its reflectance near 633 nm missed the measured one by 4 percentage points in the median, but by 19 to 28 in copper, TiN and AuAl₂, and in an earlier test by 38 in VN."}, "notes": ["The spectrum is that of independent particles, without local fields or spin–orbit coupling. The free electrons' damping isn't calculated, but taken as 0.1 eV. The transitions between bands are smeared by 0.1 eV, and their lifetimes, which would smooth peaks and dips, are left out.", "A reflectance is a flat surface's at normal incidence, and the colour is that of its mirror reflection in daylight. They and ε are means over polarisations. The film is free-standing and has that mean ε, and the sunlight is AM1.5G. The sphere is far smaller than the wavelength, and a value for a range is a mean over photon energy. The dip is the lowest clear local minimum from 390 to 750 nm, and its place is only rough."], "caution": "Some of these results are doubtful; see the notes after them.", "values": {"unscreened_plasma_energy_of_free_electrons_eV": null, "polarisation_of_plasmon_and_onset": "none, as they are those of the mean ε", "lowest_plasmon_eV": null, "interband_onset_eV": null, "reflectance_percent": {"450 nm": 53, "550 nm": 50, "633 nm": 53, "650 nm": 53}, "permittivity_at_633_nm": {"ε1": 17, "ε2": 26}, "dip_in_reflectance": {"wavelength_nm": 520, "reflectance_percent": 50}, "interband_ε2": {"0.5 eV": 11, "0.75 eV": 11, "1 eV": 11, "1.25 eV": 12, "1.5 eV": 15, "2 eV": 25, "3 eV": 27, "5 eV": 20}, "colour_CIELAB": {"L*": 77, "a*": 3, "b*": -2, "C*": 3}, "sunlight_absorbed_by_an_opaque_piece_percent": 49, "daylight_through_a_10_nm_film_percent": 19, "width_of_hyperbolic_range_eV": 0.0, "absorption_of_a_small_sphere_in_water_um2_per_um3": {"400 to 700 nm": 6.5, "700 to 1350 nm": 1.7}, "mean_interband_ε2_from_800_to_2500_nm": 12}, "structure": {"cell": {"a": 3.81, "c": 8.599}, "sites": [["Nb", "2a", 0, 0, 0], ["Ga", "2c", 0, 0.5, 0.25], ["Al", "2b", 0, 0, 0.5], ["Al", "2d", 0, 0.5, 0.75]], "relaxed_in": "r²SCAN", "starting_structure": "a calculated one, made by putting other elements into a structure from the Materials Project or the Crystallography Open Database and relaxing it with the learned potential PET-OMat"}, "ground_state": {"method": "r²SCAN", "program": "dft", "energy_above_hull_meV_per_atom": 22, "magnetic_order": "none"}, "notes_on_the_results": {"notes": ["In this method it is a semimetal, whose few free carriers depend on how the Fermi level is smeared. Their plasma energy comes out about 1.5 eV (1.1 across c and 2.0 along c), which is too rough to count as a value, and the plasmon gets none either.", "Up to 8 eV, the mean ε₂ of the transitions between bands has local peaks of 27 at 1.8 eV and 29 at 3.3 eV. It is already over 1 at 0.3 eV, the lowest energy that is looked at, so no onset is given.", "At 633 nm, by axis, ε is 20 + 19i across c and 11 + 40i along c. Depending on the polarisation, it reflects 49% across c and 61% along c, a contrast of 12 points.", "The absorption of a small sphere of it in water has no strong, clear peak between 0.5 and 5 eV, but rises to 27 μm² per μm³ by 5 eV. The sphere's plasmon needs ε₁ near −3.5 and a small ε₂.", "From 4.15 eV to 4.41 eV, ε₁ is negative for one polarisation and positive for another, and that is the widest of several such stretches. But to count as hyperbolic it has to be larger in size than ε₂ in both, and no such range is 0.05 eV wide. Within that stretch it comes nearest at 4.28 eV, where ε is 2.0 + 23i across c and −1.4 + 16i along c.", "The remaining notes are on the crystal's structure and ground state.", "The crystal lies 22 meV per atom above another structure of this formula, one from Alexandria in space group I4/mmm.", "The ground state's bands, in r²SCAN, touch or overlap only slightly, and that functional can close a real gap."]}, "run_times": {"this_property": ["r²SCAN single point with independent-particle optics (4 atoms, 972 k-points, 25 empty bands): 3.7 min on 4 vCPUs (AMD EPYC)."]}}